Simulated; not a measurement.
{"formula": "Ba6AsS2I3", "space_group": "C2/m", "property": "band gap", "method": {"name": "HSE06, without phonons or spin–orbit coupling, but for the values that name the coupling", "program": "dft", "known_error": "In our tests HSE06 closed several narrow gaps, of up to 0.3 eV, and an optical one of 0.75 eV. A zero can also be false where the real crystal has a lower symmetry."}, "notes": ["The calculation keeps the crystal's symmetry, so it could miss a gap that needs orbitals or charges to order, or atoms to pair."], "structure": {"cell": {"a": 8.058, "b": 13.961, "c": 8.519, "beta": 108.31}, "sites": [["Ba", "4i", 0.2671, 0, 0.7915], ["Ba", "8j", 0.2382, 0.1682, 0.2095], ["As", "2a", 0, 0, 0], ["S", "4g", 0, 0.3329, 0], ["I", "2d", 0, 0.5, 0.5], ["I", "4h", 0, 0.165, 0.5]], "relaxed_in": "r²SCAN+rVV10", "starting_structure": "a calculated one from the Alexandria database"}, "values": {"band_gap_eV": 0.0, "band_gap_with_spin_orbit_eV": 0.0}, "ground_state": {"method": "r²SCAN+rVV10", "program": "dft", "energy_above_hull_meV_per_atom": 0, "band_gap_eV": 0.0, "band_gap_with_spin_orbit_eV": 0.0, "magnetic_order": "none"}, "notes_on_the_results": {"notes": ["When HSE06 is made self-consistent with spin–orbit coupling, there is still no gap."]}, "run_times": {"this_property": ["HSE06 single point with band energies (12 atoms, 36 k-points, bands at 8 k-points): 38 s on 32 vCPUs (Intel Xeon).", "r²SCAN+SOC single point with band energies (12 atoms, 4×4×4 k-mesh, with a search for the band edges over many further k-points): 41 s on 16 vCPUs (AMD EPYC).", "HSE06+SOC single point with band energies (12 atoms, 36 k-points, bands at 5 k-points): 5.1 min on 32 vCPUs (Intel Xeon).", "r²SCAN single point (12 atoms, 3×3×3 k-mesh): 12 s on 4 vCPUs (Intel Xeon).", "r²SCAN single point (12 atoms, 200 k-points): 11 s on 16 vCPUs (AMD EPYC).", "r²SCAN single point with band energies (12 atoms, 108 k-points, bands at 150 k-points): 18 s on 16 vCPUs (AMD EPYC).", "Together these used 3.4 vCPU-hours."]}}